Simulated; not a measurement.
{"formula": "CeRhAs", "space_group": "Pnma", "property": "effective masses", "method": {"name": "r²SCAN without spin–orbit coupling or phonons, as the bare bands' conductivity masses, averaged over each edge's carriers at 300 K", "program": "The DFT code and BoltzTraP2 26.3.1", "known_error": "We have no test on magnets or on bands as narrow as its electrons', whose masses depend strongly on the functional, and whose real carriers often hop as small polarons."}, "notes": ["A carrier's mass is the harmonic mean over directions.", "The distance to the next band is the least at one k-point, among the states within 0.1 eV of the edge.", "The masses are averaged over magnetic domains.", "The moments are held in their order, which a real crystal may have lost at 300 K. Another order, even of nearly the same energy, can halve or double a heavy mass.", "The remaining notes are on the crystal's structure and ground state.", "r²SCAN leaves the 4f electron of trivalent Ce at the Fermi level, which can make an insulator a metal. A partly filled 4f shell has several states in r²SCAN, and a calculation can end in one that is up to 0.1 eV per atom above the lowest.", "In our tests on intermetallic compounds and pnictides of trivalent Ce, HSE06 closed so narrow a gap in about half, and widened it in most others. So the gap in r²SCAN can be too wide as well as too narrow, and the crystal may be a metal.", "r²SCAN can choose the wrong magnetic order, or give one to a crystal that really has none."], "caution": "Some of these results are doubtful; see the notes after them.", "structure": {"cell": {"a": 7.688, "b": 4.431, "c": 7.137}, "sites": [["Ce", "4c", -0.0091, 0.25, 0.2314], ["Rh", "4c", 0.2551, 0.25, 0.557], ["As", "4c", 0.2792, 0.25, 0.9053]], "relaxed_in": "r²SCAN", "starting_structure": "a measured one from the Crystallography Open Database"}, "values": {"electron_mass_mₑ": 8.7, "electron_masses_by_direction_mₑ": {"along a": 4.9, "along c": 14, "along b": 14}, "electron_density_of_states_mass_mₑ": 8.7, "effective_density_of_conduction_states_at_300_K_per_cm3": 6.5e+20, "distance_to_the_next_conduction_band_of_its_spin_eV": 0.0, "hole_mass_mₑ": 2.1, "hole_masses_by_direction_mₑ": {"along c": 1.2, "along b": 1.9, "along a": 14}, "hole_density_of_states_mass_mₑ": 3.7, "effective_density_of_valence_states_at_300_K_per_cm3": 1.8e+20, "distance_to_the_next_valence_band_of_its_spin_eV": 0.0}, "ground_state": {"method": "r²SCAN", "program": "dft", "energy_above_hull_meV_per_atom": 0, "magnetic_order": "antiferromagnetic"}, "notes_on_the_results": {"notes": ["HSE06 leaves no gap, so the real crystal may be a semimetal without these band edges.", "The conduction band may be cerium's 4f, which r²SCAN misplaces.", "The magnetic cell is twice as large as the crystal's primitive cell. That folds the bands, so the next band can be the same one, brought from another wavevector."]}, "run_times": {"this_property": ["r²SCAN single point with band energies, 10 runs (24 atoms, 192 k-points, spin-polarised): from 4.2 min (bands at 55 k-points) to 7.0 min (bands at 160 k-points) on 16 vCPUs (AMD EPYC), summing to 59 min.", "BoltzTraP2, band interpolation and Boltzmann transport (24 atoms, 64 bands, 602 irreducible k-points): 70 s on 4 vCPUs (AMD EPYC).", "Together these used 16 vCPU-hours."]}}